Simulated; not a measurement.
{"subject": "Segregation of C as an interstitial to the coincidence interface of Al3Sc(111) with Si-terminated 3C-SiC(111)", "series": ["Guests as interstitials at the coincidence interface of Al3Sc(111) with Si-terminated 3C-SiC(111), in which the guest changes", "C as an interstitial at the interfaces of Al3Sc (L12), in which the other material or the faces that meet changes"], "method": "Plane-wave PAW r²SCAN, at a cutoff of 390 eV, with no spin–orbit coupling, zero-point energy or entropy. The periodic cell has 200 sites and one guest for every 1.16 nm² of the interface, 11.6 Å from its images. Its size is fixed, and its second interface, whose atoms are held, is 14.0 Å away across the Al3Sc. The learned potential PET-MAD proposed forms at the interface from 66 starts. r²SCAN relaxed 6 of those forms, mostly the likeliest to be lowest. The perfect crystal, in a cell of 108 sites, was searched likewise. Throughout, the perfect crystal included, the guest is an added atom. It may prefer another sort of site, which isn't compared here. A guest beside a vacancy wasn't tried, and a large one may lie lower there. Nor was it tried on the sites of the SiC or inside that, where it may lie lower. Relaxations ran to 0.015 eV/Å, looser than the program's default, on 4 k-points with a Gaussian smearing of 0.25 eV. Each energy is a single point on 20 k-points, at a smearing of 0.15 eV, with a search for lower electronic states, extrapolated to no smearing. In those the program solves a few k-points and interpolates to the rest, which isn't its default, and the search's trials take a coarser mesh. The other cells' meshes are about as dense. The other methods are such single points on r²SCAN's lowest structures, scaled to their own volume of Al3Sc: PBEsol (390 eV, lengths × 0.9961) and RPBE (390 eV, lengths × 1.0128). Neighbours are an element's atoms up to 1.25 times as far as its nearest. A segregation energy is a form's energy less that of the guest's lowest form in the perfect crystal, so a negative one means that the interface binds it. Whether the guest would dissolve or precipitate isn't tested.", "known_errors": "In our tests on 6 cases at interfaces, twice the area moved the lowest segregation energy by 0.04 eV on average (8% of the mean size, and at most 0.11 eV), and the change in the work of separation by 0.07 eV on average (8% of the mean size, and at most 0.18 eV). Harder searches on other potentials found a form over 0.05 eV lower, in the bulk or at the interface, in none of 20 random cases, and on the faces in 4 of 20. None of those tests had a compound wire or SiO2. An added guest in a conducting compound has many forms. ", "lab_check": "Too few measurements could be compared to pass or fail our segregation energies at interfaces. Against the only one, a loosely measured enthalpy at Al's interface with Al₂O₃, r²SCAN bound the guest too weakly, by 57% of the measured size.", "clean_interface": {"method": "r²SCAN", "surface_cells_of_wire_and_partner": [4, 13], "angle_between_their_shortest_lattice_vectors_deg": 13.9, "wire_strain_percent": 0, "partner_principal_strains_percent": [4.1, 4.1], "wire_thickness_A": 14.0, "partner_thickness_A": 10.4, "wire_atoms_in_a_full_layer": 16, "wire_atoms_added_at_the_interface": 0, "wires_outer_layers": [{"atoms": 16, "spacing_from_the_partners_first_layer_A": 2.46}], "pairs_across_the_interface": {"Al-C": {"shortest_A": 3.12}, "Al-Si": {"shortest_A": 2.53, "within_2.78_A": {"pairs_per_nm2": 7.8, "mean_A": 2.61}}, "Sc-C": {"shortest_A": 3.06}, "Sc-Si": {"shortest_A": 2.69, "within_3.37_A": {"pairs_per_nm2": 6.1, "mean_A": 2.88}}}, "work_of_separation_J_m2": 2.43, "work_of_parting_one_layer_within_the_wire_J_m2": 2.27, "found_by": "learned potentials' searches over translations and the number of the wire's formula units, with the lowest forms relaxed in r²SCAN. The orientation and termination were chosen, and the interface was kept sharp."}, "in_the_perfect_crystal": [{"form": "interstitial", "r²SCAN": {"nearest_site_of_the_clean_cell_A": 2.04, "guest_to_neighbours_A": {"Al": [2.03, 2.03, 2.03, 2.03], "Sc": [2.17, 2.17]}, "guest_Voronoi_volume_A3": 8.9, "largest_move_of_the_host_A": 0.13, "guest_Bader_charge_e": -3.26}}], "at_the_interface": [{"form": "interstitial, 0.5 Å from the plane", "such_places_per_nm2": 2.59, "r²SCAN": {"nearest_site_of_the_clean_cell_A": 1.26, "guest_to_neighbours_A": {"Si": [1.82], "Al": [1.89, 1.98, 2.12]}, "guest_Voronoi_volume_A3": 11.2, "largest_move_of_the_host_A": 0.66, "guest_Bader_charge_e": -2.94, "segregation_energy_eV": -0.76}}, {"form": "interstitial, 0.5 Å from the plane", "such_places_per_nm2": 2.59, "r²SCAN": {"nearest_site_of_the_clean_cell_A": 1.58, "guest_to_neighbours_A": {"Si": [1.79], "Al": [1.88, 1.93], "Sc": [2.09]}, "guest_Voronoi_volume_A3": 10.9, "largest_move_of_the_host_A": 0.32, "guest_Bader_charge_e": -2.78, "segregation_energy_eV": -0.67}}, {"form": "interstitial, 2.3 Å from the plane", "such_places_per_nm2": 2.59, "r²SCAN": {"nearest_site_of_the_clean_cell_A": 2.01, "guest_to_neighbours_A": {"Al": [2.02, 2.02, 2.03, 2.04], "Sc": [2.21, 2.23]}, "guest_Voronoi_volume_A3": 9.1, "largest_move_of_the_host_A": 0.13, "guest_Bader_charge_e": -3.25, "segregation_energy_eV": -0.64}}, {"form": "interstitial, 0.7 Å from the plane", "such_places_per_nm2": 2.59, "r²SCAN": {"nearest_site_of_the_clean_cell_A": 1.15, "guest_to_neighbours_A": {"Si": [1.89], "Al": [1.93, 2.01, 2.11]}, "guest_Voronoi_volume_A3": 11.5, "largest_move_of_the_host_A": 0.79, "guest_Bader_charge_e": -2.89, "segregation_energy_eV": -0.53}}, {"form": "interstitial, 2.4 Å from the plane", "such_places_per_nm2": 2.59, "r²SCAN": {"nearest_site_of_the_clean_cell_A": 1.94, "guest_to_neighbours_A": {"Al": [2.03, 2.03, 2.05, 2.06], "Sc": [2.12, 2.18]}, "guest_Voronoi_volume_A3": 9.0, "largest_move_of_the_host_A": 0.18, "guest_Bader_charge_e": -3.19, "segregation_energy_eV": -0.4}}, {"form": "interstitial, 2.4 Å from the plane", "such_places_per_nm2": 2.59, "r²SCAN": {"nearest_site_of_the_clean_cell_A": 1.97, "guest_to_neighbours_A": {"Al": [2.03, 2.03, 2.06, 2.06], "Sc": [2.15, 2.22]}, "guest_Voronoi_volume_A3": 9.2, "largest_move_of_the_host_A": 0.22, "guest_Bader_charge_e": -3.22, "segregation_energy_eV": -0.35}}], "lowest_form": {"segregation_energy_eV": {"r²SCAN": -0.76, "PBEsol": -0.48, "RPBE": -0.61}, "agreement": "The methods agree on the sign. In r²SCAN, PBEsol and RPBE the interface binds the guest. They span 0.28 eV, or 37% of the largest."}, "cohesion": {"method": "The cell is parted between its two materials by 13 Å of vacuum, with a dipole correction, and relaxed. The change in the work of separation is the guest's energy on the faces less that in its lowest form at the interface (Rice and Wang's measure), so a positive one strengthens it and a negative one embrittles it. This is ideal brittle parting, with no plasticity, and it matters only as far as the guest gathers there. r²SCAN relaxed 5 of the potential's forms on the faces. The two materials stay joined at the cell's second interface.", "lab_check": "This sort missed its lab check, of the sign of a guest's effect on adhesion. With the guest in the lowest form that counted on either face, r²SCAN (in some cases r²SCAN+rVV10) had the right sign in 12 of 13 cases where it lowers a measured adhesion, and in 6 of 11 where it raises one (3 of 11 before we found values on oxides' faces unsound, and stopped counting them). With the guest kept on the wire's face those were 9 of 13 and 9 of 11. Most of the measurements are loose, and a bare face can be far more reactive than a real one.", "doubts": ["Some of these results are doubtful; see the notes after them."], "with_the_guest_on_the_face_of_the_wire": {"form": "added, 1.2 Å beneath the outermost plane of the face of Al3Sc", "r²SCAN": {"guest_to_neighbours_A": {"Al": [2.05, 2.05, 2.06, 2.06], "Sc": [2.14, 2.21]}, "guest_Voronoi_volume_A3": 9.2, "largest_move_of_the_host_A": 0.14, "guest_Bader_charge_e": -3.23, "change_in_work_function_eV": -0.07, "segregation_energy_eV": -0.67}, "change_in_work_of_separation_eV_per_guest": {"r²SCAN": 0.09, "PBEsol": -0.16, "RPBE": 0.04}, "at_this_coverage": {"r²SCAN": {"J_m2": 0.01, "percent_of_the_clean_work": 0.5}}, "agreement": "The methods disagree on the sign. In PBEsol it lowers the work of separation of the interface. In r²SCAN it raises the work of separation of the interface. In RPBE the value is within 0.05 eV of zero. They span 0.25 eV, or 156% of the largest."}, "with_the_guest_on_the_face_of_the_other_material": {"form": "added, 0.8 Å beyond the outermost plane of the face of SiC", "r²SCAN": {"guest_to_neighbours_A": {"C": [1.65], "Si": [1.96, 1.96, 1.96]}, "largest_move_of_the_host_A": 0.3, "guest_Bader_charge_e": -1.64, "change_in_work_function_eV": -0.87, "segregation_energy_eV": 0.27}, "change_in_work_of_separation_eV_per_guest": {"r²SCAN": 1.03, "PBEsol": 0.13, "RPBE": 0.58}, "at_this_coverage": {"r²SCAN": {"J_m2": 0.14, "percent_of_the_clean_work": 5.9}}, "agreement": "The methods agree on the sign. In r²SCAN, PBEsol and RPBE it raises the work of this parting, which isn't the easiest. They span 0.90 eV, or 87% of the largest."}, "notes_on_the_results": {"doubts": ["In r²SCAN, PBEsol and RPBE, on the faces, the cell without the guest is magnetic, and the guest can change its moments.", "The clean Al3Sc parts more easily within itself, so this isn't where the joint would break, and its own atoms may also gain by staying on the other face."]}}, "structure": {"about": "The lowest form at the interface, relaxed in r²SCAN, in Å, from the guest outwards. The interface is normal to z.", "cell": [[11.558, 0.0, 0.0], [-5.779, 10.01, 0.0], [-5.779, 3.337, 24.418]], "atoms": "C 0.00 0.00 0.00; Si -0.24 -0.10 1.80; Al -1.44 -0.55 -1.08; Al 1.83 -0.28 -0.70; Al 0.30 2.01 -0.60; Sc 0.22 -2.75 -0.75; C 1.07 1.16 2.46; C 0.20 -1.93 2.33; C -2.02 0.38 2.38; Si 2.79 0.63 1.76; Sc -2.63 1.99 -0.97; Al 0.25 -1.27 -3.23; Si 0.64 2.92 1.78; Si 2.01 -2.47 1.73; Al -1.20 1.23 -3.25; Si -2.47 2.22 1.72; Al 1.74 1.27 -3.06; Si -1.17 -3.20 1.74; Si -3.38 -0.85 1.74; Sc 3.32 2.10 -0.68; Al -2.66 -3.01 -0.75; Al -4.06 -0.57 -0.73; C 3.29 -1.15 2.37; Al 3.02 -2.94 -0.73; C -1.13 3.48 2.41; Sc -2.64 -1.30 -3.28; Sc 3.12 -1.26 -3.11; Si 1.07 1.16 4.31; C -2.93 -2.68 2.36; Si 0.19 -1.94 4.25; Si -2.04 0.39 4.26; Al -1.35 4.50 -0.73; Al 4.68 -0.53 -0.74; Sc 0.21 3.71 -3.08; Al 1.71 4.56 -0.71; Al -1.19 -3.77 -3.11; C 1.51 -0.65 4.87; Al 1.67 -3.77 -3.06; C 4.16 1.94 2.33; C -0.72 1.68 4.89; C 1.97 4.24 2.37; C -1.59 -1.42 4.86; Al -4.09 1.19 -3.20; C 2.45 -4.24 2.38; Si 3.28 -1.15 4.26; Sc 0.31 0.43 -5.51; Si 5.06 -1.56 1.73; Al -2.67 3.74 -3.17; C -4.26 2.73 2.41; Si -1.15 3.47 4.28; Al 4.60 1.20 -3.09; C -5.16 -0.32 2.37; Al 3.14 3.74 -3.07; Al -5.43 1.91 -0.77; Si -2.93 -2.69 4.26; C 2.40 2.46 4.89; Al -1.15 -2.09 -5.54; Si -5.59 1.48 1.75; Al 1.72 -2.08 -5.50; Al -2.61 0.42 -5.56; C 0.62 -3.73 4.86; Al -4.18 4.50 -0.71; C -3.82 0.90 4.88; Si 1.96 4.25 4.27; Al 3.18 0.42 -5.48; Al -1.17 2.93 -5.51; Al 1.73 2.93 -5.48; Si 2.42 -4.25 4.27; Si 4.22 -4.76 1.74; Si -4.27 2.70 4.28; Al 4.56 -3.79 -3.06; C 4.61 0.14 4.85; Si -5.16 -0.36 4.26; Sc 5.93 -3.09 -0.60; Si -4.67 4.50 1.76; C 3.74 -2.95 4.84; C 0.18 4.77 4.86; C 5.54 -3.41 2.27; Al 6.03 -1.34 -3.08; C -2.94 3.97 4.88; Si 1.50 -0.65 6.75; Si -0.73 1.67 6.77; Si -1.60 -1.42 6.76; C -4.71 -2.17 4.85; Al 0.27 -4.59 -5.49; Sc -5.55 3.69 -3.12; C -0.28 -0.12 7.36; Al -4.07 2.92 -5.52; Al 4.60 -2.10 -5.48; Si 2.39 2.44 6.77; Al 4.61 2.92 -5.48; Si 0.61 -3.73 6.76; Si 5.52 -3.44 4.23; Sc 3.15 -4.57 -5.46; Si -3.83 0.89 6.76; C 2.83 0.64 7.34; Al -1.15 -0.40 -7.87; C 0.60 2.96 7.37; C 1.93 -2.45 7.34; Al 1.75 -0.39 -7.86; C -2.51 2.17 7.40; C -1.18 -3.22 7.38; Al 0.32 2.10 -7.86; C -3.37 -0.91 7.37; Sc 6.05 0.39 -5.48; Si 4.61 0.12 6.75; Si 3.72 -2.96 6.74; Si 0.15 4.76 6.76; Si -2.95 3.96 6.77; Sc 0.32 -2.88 -7.89; C -6.06 3.20 4.87; Al -7.00 4.62 -0.73; Si 7.34 -3.98 1.73; Si -4.73 -2.19 6.75; C -6.48 5.02 2.37; Sc -2.58 2.11 -7.89; Si -7.40 1.93 4.25; Sc 3.21 2.10 -7.88; Al -2.60 -2.91 -7.86; Si -7.81 3.76 1.74; Al -4.05 -0.39 -7.88; Al 7.46 -3.80 -3.07; Al 3.20 -2.90 -7.85; C 5.06 -1.69 7.34; Al 4.64 -0.39 -7.85; C -1.64 5.24 7.36; Si -6.49 5.00 4.27; Si -0.27 -0.13 9.25; C -5.60 1.39 7.36; Al 6.05 -4.60 -5.47; C -4.28 -3.99 7.38; Al 7.49 -2.11 -5.53; Al -1.13 -5.39 -7.83; Si -6.07 3.19 6.76; Al 1.77 -5.38 -7.85; Si 2.85 0.60 9.24; Si 0.62 2.90 9.25; Si 1.92 -2.42 9.24; Al -5.47 2.12 -7.85; C -4.74 4.46 7.37; Si -2.52 2.16 9.29; Si -1.19 -3.20 9.28; Si -3.45 -0.93 9.25; C 1.08 1.15 9.83; C 0.14 -1.89 9.82; C -2.04 0.39 9.94; Al -1.09 1.26 -10.19; Al 0.31 -1.20 -10.26; C 3.26 -1.18 9.76; Sc 6.07 -2.90 -7.88; Al 1.81 1.25 -10.25; C -1.22 3.46 9.94; Al 4.65 -5.41 -7.84; Si 5.00 -1.72 9.24; Sc -2.65 -1.20 -10.25; C -3.01 -2.72 9.94; Si -1.66 5.25 9.25; Sc 3.23 -1.20 -10.21; Al -1.13 -3.67 -10.18; Si -5.62 1.36 9.25; Al 1.82 -3.67 -10.24; Al -4.05 1.30 -10.18; C -8.27 5.52 4.88; C -5.19 -0.45 9.83; C -4.30 2.63 9.94; Si -4.74 4.51 9.25; Al 4.70 1.32 -10.25; C -7.83 3.72 7.39; Sc 8.94 -4.59 -5.45; C 5.43 -3.53 9.82; Al 4.68 -3.74 -10.25; C -3.45 5.78 9.83; Al 0.41 -1.46 11.82; Sc 0.39 -6.13 -10.23; Al -1.19 1.21 11.84; Al 6.06 -1.19 -10.24; Al 1.55 1.18 11.85; Si -8.28 5.51 6.77; Al 7.54 -5.41 -7.84; Sc -2.45 -1.23 11.85; Al 3.26 -6.17 -10.18; C -7.35 1.88 9.82; Sc 3.26 -1.18 11.96; Sc 0.38 3.91 11.85; Al -4.00 1.48 11.84; Al -2.37 3.78 11.84; Si -7.82 3.68 9.28; C -6.50 5.03 9.94; Al -5.41 -0.88 11.85; Al 7.53 -3.75 -10.19; Sc 6.16 -6.29 -10.23; Al -0.85 6.50 11.82; Sc -5.49 3.79 11.85; Al -3.70 6.18 11.85; Al -7.11 1.43 11.82; C -9.61 4.17 9.94; Si -10.11 5.99 9.28; Al 9.06 -6.21 -10.18; Al -6.86 6.12 11.94; Al -8.48 3.94 11.94; Al -9.56 6.43 11.94"}, "run_times": ["relaxations with the learned potential PET-MAD, which propose the guest's sites, 4 runs (108 to 200 atoms): 175 to 682 s each on 16 vCPUs (AMD EPYC, Intel Xeon).", "r²SCAN relaxation, 11 runs (108 to 201 atoms): 45 to 631 s each on 8 vCPUs (AMD EPYC, Intel Xeon).", "r²SCAN single point, with a search for lower electronic states, in the DFT code, 2 runs (108 to 109 atoms): 245 to 312 s each on 8 vCPUs (AMD EPYC).", "PBEsol stresses of the perfect crystal, for its lattice, in the DFT code (4 atoms): 5 s on 16 vCPUs (AMD EPYC).", "PBEsol single point, with a search for lower electronic states, in the DFT code, 2 runs (108 to 109 atoms): 105 to 123 s each on 8 vCPUs (AMD EPYC).", "RPBE stresses of the perfect crystal, for its lattice, in the DFT code (4 atoms): 5 s on 16 vCPUs (AMD EPYC).", "RPBE single point, with a search for lower electronic states, in the DFT code, 2 runs (108 to 109 atoms): 108 to 111 s each on 8 vCPUs (AMD EPYC).", "r²SCAN single point, with a search for lower electronic states, in the DFT code, 3 runs (200 atoms): 25 to 62 s each on one H200.", "r²SCAN single point, with a search for lower electronic states, in the DFT code, 6 runs (201 atoms): 469 to 1,295 s each on 16 vCPUs (AMD EPYC 9755, Intel Xeon).", "PBEsol single point, with a search for lower electronic states, in the DFT code (201 atoms): 373 s on 16 vCPUs (Intel Xeon).", "PBEsol single point, with a search for lower electronic states, in the DFT code, 2 runs (200 atoms): 20 s each on one H200.", "RPBE single point, with a search for lower electronic states, in the DFT code (201 atoms): 219 s on 16 vCPUs (Intel Xeon).", "RPBE single point, with a search for lower electronic states, in the DFT code, 2 runs (200 atoms): 20 to 24 s each on one H200.", "r²SCAN relaxation, in which at least one calculation stopped for want of memory, 11 runs: 413 to 1,579 s each on 8 vCPUs (AMD EPYC, Intel Xeon).", "r²SCAN relaxation, 2 runs (200 atoms): 13 to 16 s each on one H200.", "r²SCAN relaxation, 7 runs (200 to 201 atoms): 264 to 675 s each on 16 vCPUs (AMD EPYC, Intel Xeon).", "r²SCAN single point, with a search for lower electronic states, in the DFT code, 4 runs (201 atoms): 26 to 70 s each on one H100.", "r²SCAN relaxation, 2 runs (201 atoms): 14 to 22 s each on one H100.", "PBEsol single point, with a search for lower electronic states, in the DFT code, 2 runs (201 atoms): 27 to 59 s each on one H100.", "RPBE single point, with a search for lower electronic states, in the DFT code, 2 runs (201 atoms): 27 to 58 s each on one H100."]}